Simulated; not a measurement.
{"formula": "WMoS4", "space_group": "Amm2", "property": "piezoelectric response", "method": {"name": "r²SCAN+rVV10, from the Berry phases and stresses of strained cells, the Born charges and the vibrations at Γ, at 0 K, with the response to a field in r²SCAN", "program": "dft", "known_error": "In our tests of r²SCAN on three crystals like wurtzite, d₃₃ was 2 to 20% from the measured one, and a soft crystal's coefficients, or those whose electrons' and atoms' parts largely cancel, can be much further off."}, "notes": ["The coefficients are the independent ones of one domain, in Voigt's notation, with x along a and y in the plane of a and b. e is for a held strain, and d for a free crystal.", "The values leave out spin–orbit coupling.", "The remaining notes are on the crystal's structure and ground state.", "The gap in r²SCAN+rVV10 is typically 20 to 30% too narrow, by our tests."], "caution": "Some of these results are doubtful; see the notes after them.", "values": {"largest_longitudinal_e_C_per_m2": null, "largest_longitudinal_d_pC_per_N": null, "largest_shear_d_pC_per_N": null, "size_of_hydrostatic_d_pC_per_N": null, "largest_longitudinal_g_mV_m_per_N": null, "largest_thickness_coupling_k2_percent": null, "largest_shear_thickness_coupling_k2_percent": null, "largest_clamped_film_e31f_C_per_m2": null, "largest_harvesting_figure_GPa": null, "e_C_per_m2": null, "d_pC_per_N": null}, "structure": {"cell": {"a": 3.179, "b": 12.642, "c": 5.488}, "sites": [["W", "2a", 0, 0, 0], ["Mo", "2b", 0.5, 0, 0.4978], ["S", "4d", 0, 0.1233, 0.3319], ["S", "4e", 0.5, 0.1231, 0.8329]], "relaxed_in": "r²SCAN+rVV10", "starting_structure": "a calculated one from the Open Quantum Materials Database"}, "ground_state": {"method": "r²SCAN+rVV10", "program": "dft", "energy_above_hull_meV_per_atom": 3, "magnetic_order": "none"}, "notes_on_the_results": {"notes": ["No reliable coefficients were found. With the atoms free, the lowest eigenvalue of the elastic constants, which counts a shear's constant twice, is −16.1 GPa, and still −12.3 GPa with the vibrations and strains stiffened by their likely error, so in this method the structure is mechanically unstable. The lowest eigenvalue belongs to the strain ε₄, with x along a and y in the plane of a and b. What the strained cells gave in r²SCAN+rVV10 follows. Those numbers are for a cell that is held in this shape, and don't count as results. Elastic constants, with the atoms free and no field: C₁₁ = 240, C₁₂ = 16.3, C₁₃ = 59.5, C₂₂ = 42.6, C₂₃ = 6.2, C₃₃ = 239, C₄₄ = −8.0, C₅₅ = 90.8 and C₆₆ = 24.4 GPa. Piezoelectric stress coefficients, with x along a and y in the plane of a and b: e₁₅ = 0.42, e₂₄ = −0.04, e₃₁ = 0.44, e₃₂ = 0.03 and e₃₃ = −0.43 C/m².", "The remaining notes are on the crystal's structure and ground state.", "The crystal's relaxation moved far from the starting structure."]}, "run_times": {"this_property": ["r²SCAN+rVV10 finite-difference Γ-point phonons with their ground state (6 atoms, 168 k-points): 31 s on 16 vCPUs (AMD EPYC).", "r²SCAN DFPT permittivity and Born charges with their ground state (6 atoms, 168 k-points, further k-points of its own for the field's response): 8 s on 16 vCPUs (AMD EPYC).", "r²SCAN+rVV10 single point with Berry-phase polarisation, 7 runs (6 atoms, 396 k-points): 24 to 55 s each on 4 vCPUs, summing to 5.0 min.", "Together these used 30 vCPU-minutes."]}}